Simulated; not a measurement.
{"formula": "Ba4Ta2O9", "space_group": "P-3c1", "property": "spin–orbit splittings at the band edges", "method": {"name": "r²SCAN with spin–orbit coupling", "program": "dft", "known_error": "In our tests on 11 semiconductors with no atom heavier than tellurium, r²SCAN's split-off energies were typically 5% under the measured ones (in Carrier and Wei, arXiv:cond-mat/0403409), while its gaps are usually too narrow, and its spin splittings have had only one test against measurement (Sakano et al., arXiv:1205.3005)."}, "notes": ["The bands, and so the gap, were made self-consistent with spin–orbit coupling, with no atom moved.", "The crystal has an inversion, which with time reversal keeps every level twofold, so no band's spins are split.", "The remaining notes are on the crystal's structure and ground state.", "In a wide-gap oxide of Ti, V, Nb, Ta, Mo or W, the gap in r²SCAN is typically 0 to 15% below the measured edge of absorption, by our tests."], "caution": "The crystal's structure or ground state is in some doubt; see the notes after the results.", "values": {"r²SCAN_gap_without_the_coupling_eV": 4.23, "r²SCAN_gap_with_the_coupling_eV": 4.23, "valence_top_at": "M", "conduction_bottom_at": "Γ", "valence_spin_splitting_meV": 0, "valence_spin_splitting_coefficient_α_eV_Å": 0, "conduction_spin_splitting_meV": 0, "conduction_spin_splitting_coefficient_α_eV_Å": 0}, "structure": {"cell": {"a": 6.198, "c": 15.593}, "sites": [["Ba", "4d", "1/3", "2/3", 0.0323], ["Ba", "4d", "1/3", "2/3", 0.2931], ["Ta", "4c", 0, 0, 0.1512], ["O", "6f", 0.2351, 0, 0.25], ["O", "12g", 0.0426, 0.2967, 0.9038]], "relaxed_in": "r²SCAN", "starting_structure": "a calculated one from the Materials Project"}, "ground_state": {"method": "r²SCAN", "program": "dft", "energy_above_hull_meV_per_atom": 85, "magnetic_order": "none"}, "notes_on_the_results": {"notes": ["Without the coupling, neither edge is a threefold level that lies clear of the other bands, so no split-off energy is given.", "The remaining notes are on the crystal's structure and ground state.", "The crystal lies 85 meV per atom above another structure of this formula, one from the Materials Project in space group P6_3/m."]}, "run_times": {"this_property": ["r²SCAN+SOC single point with band energies (30 atoms, 36 k-points, with a search for the band edges over many further k-points): 36 s on 16 vCPUs (AMD EPYC)."]}}